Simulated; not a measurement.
{"material": "amorphous Si₀.₇Zn₀.₃O₁.₇ on 4H-SiC", "family": "amorphous insulators on GaN and silicon carbide", "design": {"channel": "4H-SiC", "host": "Si", "guest": "Zn", "share": 0.3, "nitrogen": 0}, "what": "one cell of amorphous Si₀.₇Zn₀.₃O₁.₇", "formula": "Zn13O75Si31", "method": "Quenched from the melt with the learned potential PET-MAD, which also gave the vibrations, and relaxed with its cell in r²SCAN (our DFT code). The gap with vibrations is from one snapshot, so its difference from the gap at rest is noisy. A gap is at Γ. It passes over one filled level for every 20 anions, and up to as many empty ones that are spread over fewer than ten atoms. The optical permittivity is from r²SCAN in VASP.", "check_against_measurements": {"summary": "Barriers for holes were compared with 18 photoemission values from three groups, mostly of simple oxides on GaN. A change of insulator within one group's values was 0.63 eV off, against 1.03 eV for predicting no change, but among the metal oxides alone it was hardly better than predicting no change. Barriers for electrons failed the same check (1.6 eV off, no better than no change), and oxynitrides, the interface's own dipole and the other properties are unchecked.", "properties": {"barrier for holes": {"bar": "missed, with an error in a change of 0.63 eV, where 0.5 was allowed and predicting no change gives 1.03", "least_change_taken_as_resolved": "0.65 eV"}}, "failed": {"barrier for electrons": "an error in a change of 1.63 eV, against a bar of 0.50 and 1.60 for predicting no change"}}, "known_limit": "Against 12 measured cases on GaN and SiC, ten of this method's conduction edges were within about 0.8 eV, as often high as low. MgO's was about 3 eV too low, and that of an oxide of Al and Ti 1.5 eV too high. So a change in the barrier for electrons between insulators was no better than predicting none.", "caveats": ["By our own rule, a cell is partly crystallised if its cations' strongest Bragg peak is over half a perfect crystal's. Glassy ones have 0.15 to 0.4 of it, and some lie between.", "The hybrid's gaps of these glasses can miss those of real films by about 2 eV either way. Silica's is 9.9 eV against a measured 8.9 (Afanas'ev and Stesmans, 2000), and MgO's barriers on GaN are 2.3 eV for holes and 0.1 for electrons, against a measured 1.2 and 2.8 (Supardan and colleagues, 2019)."], "quench_ps": 14.4, "partly_crystallised": false, "density_g_cm3": 2.76, "optical_permittivity_zz": 2.317, "gap_ev": {"r2scan": 3.859, "hse06": 5.077, "dielectric_dependent_pbe0": 7.698, "dielectric_dependent_pbe0_with_vibrations": 7.385}, "cations": {"Si": {"anions_around": 4.0, "median_bond_angstrom": 1.622}, "Zn": {"anions_around": 3.692, "median_bond_angstrom": 1.954}}, "largest_force_left_ev_angstrom": 0.052, "structure_from_learned_potential": {"lattice_angstrom": [[12.049, 0.0, 0.0], [0.0, 12.049, 0.0], [0.0, 0.0, 12.049]], "sites_fractional": [["O", 0.493, 0.0489, 0.4822], ["Si", 0.9967, 0.2643, 0.3214], ["Zn", 0.8281, 0.9133, 0.5143], ["Si", 0.0196, 0.2374, 0.7027], ["Zn", 0.8919, 0.1418, 0.5016], ["O", 0.04, 0.6387, 0.0322], ["O", 0.0103, 0.5614, 0.2319], ["O", 0.8134, 0.8681, 0.9372], ["O", 0.3091, 0.1654, 0.4392], ["Si", 0.6604, 0.7836, 0.6362], ["O", 0.4862, 0.1718, 0.302], ["Si", 0.8035, 0.7803, 0.1844], ["O", 0.9889, 0.3932, 0.3853], ["O", 0.3832, 0.4086, 0.2167], ["Zn", 0.1884, 0.8753, 0.0438], ["Si", 0.5435, 0.5541, 0.6894], ["O", 0.8743, 0.0697, 0.0204], ["Si", 0.8266, 0.3472, 0.7793], ["O", 0.3356, 0.3655, 0.6329], ["Si", 0.0506, 0.0177, 0.6347], ["O", 0.131, 0.3076, 0.6804], ["O", 0.8455, 0.6758, 0.1141], ["O", 0.19, 0.8293, 0.4922], ["O", 0.706, 0.6698, 0.9247], ["O", 0.7103, 0.0107, 0.4467], ["O", 0.4753, 0.732, 0.2199], ["Zn", 0.3908, 0.2571, 0.1989], ["O", 0.0835, 0.8946, 0.6735], ["Zn", 0.1962, 0.5999, 0.0669], ["O", 0.2936, 0.1713, 0.726], ["O", 0.1851, 0.438, 0.3008], ["O", 0.4244, 0.5793, 0.7466], ["Si", 0.3996, 0.6271, 0.8699], ["O", 0.8356, 0.4322, 0.8874], ["O", 0.0843, 0.829, 0.2953], ["O", 0.0906, 0.5092, 0.8238], ["O", 0.1009, 0.202, 0.3807], ["O", 0.3056, 0.821, 0.3116], ["Si", 0.5845, 0.7594, 0.2929], ["Zn", 0.6166, 0.1764, 0.8393], ["O", 0.8861, 0.472, 0.0871], ["O", 0.2621, 0.7744, 0.6927], ["Zn", 0.942, 0.5441, 0.7962], ["Si", 0.006, 0.6538, 0.5099], ["Si", 0.9477, 0.5871, 0.1142], ["O", 0.1704, 0.4426, 0.025], ["Si", 0.784, 0.7601, 0.862], ["Si", 0.3563, 0.0898, 0.8158], ["Zn", 0.5676, 0.1084, 0.1633], ["O", 0.6592, 0.1231, 0.9817], ["O", 0.316, 0.6047, 0.2932], ["O", 0.0896, 0.5861, 0.4291], ["O", 0.2771, 0.9815, 0.1041], ["Si", 0.428, 0.3864, 0.5388], ["O", 0.5006, 0.5922, 0.9523], ["O", 0.1362, 0.0666, 0.5439], ["Si", 0.7947, 0.4089, 0.014], ["Si", 0.1875, 0.1117, 0.4281], ["O", 0.8932, 0.5795, 0.5088], ["O", 0.9489, 0.2596, 0.5875], ["O", 0.292, 0.1196, 0.931], ["O", 0.9027, 0.6999, 0.8304], ["Si", 0.7669, 0.1474, 0.0526], ["Si", 0.9625, 0.8369, 0.3501], ["O", 0.1967, 0.0032, 0.351], ["Si", 0.3102, 0.1025, 0.0632], ["Si", 0.2597, 0.2997, 0.7201], ["O", 0.5941, 0.6669, 0.6348], ["O", 0.078, 0.6811, 0.6205], ["O", 0.3661, 0.4476, 0.4363], ["O", 0.0486, 0.109, 0.7319], ["O", 0.863, 0.7557, 0.3049], ["O", 0.6361, 0.6574, 0.36], ["Zn", 0.7649, 0.6541, 0.4417], ["O", 0.6734, 0.798, 0.1964], ["Si", 0.1961, 0.8709, 0.364], ["Si", 0.2903, 0.8322, 0.8124], ["O", 0.8564, 0.8975, 0.1465], ["O", 0.4849, 0.2712, 0.4993], ["O", 0.9132, 0.9585, 0.368], ["O", 0.7185, 0.2744, 0.7705], ["O", 0.625, 0.5161, 0.7917], ["Si", 0.1939, 0.4665, 0.8922], ["O", 0.485, 0.109, 0.8056], ["Si", 0.6277, 0.5602, 0.9211], ["Si", 0.0684, 0.4948, 0.3329], ["O", 0.2684, 0.727, 0.1188], ["Si", 0.3201, 0.472, 0.3121], ["O", 0.2637, 0.3648, 0.8385], ["Si", 0.5875, 0.955, 0.4714], ["O", 0.7639, 0.7746, 0.5503], ["O", 0.3226, 0.9595, 0.7912], ["O", 0.5605, 0.8688, 0.3707], ["O", 0.7128, 0.807, 0.7576], ["Si", 0.1553, 0.7945, 0.6171], ["O", 0.9228, 0.0154, 0.5888], ["O", 0.3932, 0.761, 0.8642], ["Si", 0.896, 0.9363, 0.0215], ["O", 0.7962, 0.2801, 0.0477], ["O", 0.9744, 0.78, 0.4725], ["O", 0.9405, 0.2758, 0.8022], ["O", 0.526, 0.4635, 0.5927], ["Zn", 0.7995, 0.0569, 0.3058], ["O", 0.2821, 0.5738, 0.9112], ["O", 0.8582, 0.4444, 0.6878], ["Si", 0.3426, 0.7206, 0.2313], ["O", 0.7244, 0.1127, 0.1802], ["O", 0.1857, 0.8101, 0.8945], ["Si", 0.4452, 0.1629, 0.4289], ["O", 0.5887, 0.8882, 0.5905], ["O", 0.247, 0.2013, 0.1335], ["O", 0.8831, 0.1983, 0.3568], ["Zn", 0.0339, 0.7556, 0.9112], ["O", 0.6724, 0.4682, 0.0105], ["Zn", 0.9194, 0.4159, 0.5434], ["Zn", 0.1432, 0.3155, 0.1158], ["O", 0.4392, 0.1378, 0.0885], ["O", 0.0122, 0.289, 0.1946], ["O", 0.0204, 0.894, 0.0027]]}, "structure_after_r2scan": {"lattice_angstrom": [[11.934, -0.245, -0.201], [-0.245, 11.815, 0.416], [-0.201, 0.416, 12.483]], "sites_fractional": [["O", 0.5009, 0.052, 0.4743], ["Si", 0.9975, 0.265, 0.3314], ["Zn", 0.8435, 0.9041, 0.5008], ["Si", 0.0009, 0.2295, 0.6965], ["Zn", 0.8438, 0.1429, 0.5052], ["O", 0.037, 0.6441, 0.0385], ["O", 0.0069, 0.5581, 0.2324], ["O", 0.8207, 0.8695, 0.9263], ["O", 0.3167, 0.1699, 0.4265], ["Si", 0.6668, 0.7819, 0.6302], ["O", 0.5023, 0.2008, 0.3125], ["Si", 0.8046, 0.7611, 0.1792], ["O", 0.9888, 0.3907, 0.389], ["O", 0.3792, 0.4198, 0.2297], ["Zn", 0.1935, 0.8777, 0.0438], ["Si", 0.5395, 0.55, 0.6976], ["O", 0.8735, 0.0622, 0.024], ["Si", 0.8282, 0.3467, 0.7809], ["O", 0.3249, 0.3571, 0.6351], ["Si", 0.0553, 0.0172, 0.6223], ["O", 0.1111, 0.3114, 0.6732], ["O", 0.8319, 0.652, 0.1168], ["O", 0.1916, 0.8214, 0.4972], ["O", 0.7148, 0.6678, 0.9136], ["O", 0.7246, 0.0317, 0.456], ["O", 0.4714, 0.7655, 0.2222], ["Zn", 0.3917, 0.2718, 0.1984], ["O", 0.0764, 0.8871, 0.6637], ["Zn", 0.1971, 0.6021, 0.0631], ["O", 0.2618, 0.1728, 0.7487], ["O", 0.1857, 0.4487, 0.3114], ["O", 0.4233, 0.5772, 0.7527], ["Si", 0.4066, 0.6258, 0.8696], ["O", 0.8444, 0.4235, 0.8864], ["O", 0.0839, 0.8261, 0.2977], ["O", 0.0911, 0.5338, 0.8304], ["O", 0.1008, 0.2032, 0.3957], ["O", 0.3016, 0.8284, 0.3179], ["Si", 0.5876, 0.7776, 0.2905], ["Zn", 0.6138, 0.1745, 0.8336], ["O", 0.8965, 0.4575, 0.0819], ["O", 0.2525, 0.7728, 0.7043], ["Zn", 0.9442, 0.5565, 0.7842], ["Si", 0.0021, 0.6489, 0.5047], ["Si", 0.9455, 0.5792, 0.1149], ["O", 0.1653, 0.4411, 0.0219], ["Si", 0.7916, 0.7653, 0.8512], ["Si", 0.3505, 0.0952, 0.8203], ["Zn", 0.569, 0.1157, 0.2014], ["O", 0.659, 0.1037, 0.9656], ["O", 0.3321, 0.6145, 0.3094], ["O", 0.085, 0.5905, 0.4271], ["O", 0.2776, 0.9833, 0.1156], ["Si", 0.4231, 0.3812, 0.55], ["O", 0.5099, 0.5873, 0.9494], ["O", 0.1631, 0.0679, 0.5568], ["Si", 0.802, 0.398, 0.0084], ["Si", 0.1923, 0.113, 0.4353], ["O", 0.8861, 0.5713, 0.501], ["O", 0.9178, 0.2542, 0.5892], ["O", 0.3169, 0.1148, 0.9417], ["O", 0.9095, 0.7094, 0.8227], ["Si", 0.7596, 0.1302, 0.0447], ["Si", 0.958, 0.8272, 0.3384], ["O", 0.1864, 0.005, 0.3633], ["Si", 0.3197, 0.1066, 0.0712], ["Si", 0.2392, 0.304, 0.7235], ["O", 0.5934, 0.6651, 0.6394], ["O", 0.0701, 0.6711, 0.6166], ["O", 0.3674, 0.4433, 0.4438], ["O", 0.0327, 0.0982, 0.7176], ["O", 0.8649, 0.7328, 0.2982], ["O", 0.6217, 0.6726, 0.3702], ["Zn", 0.7563, 0.6529, 0.4424], ["O", 0.6784, 0.7934, 0.1939], ["Si", 0.1933, 0.8696, 0.3711], ["Si", 0.2902, 0.83, 0.8169], ["O", 0.8745, 0.8715, 0.1329], ["O", 0.4859, 0.2704, 0.5149], ["O", 0.899, 0.9439, 0.3464], ["O", 0.7135, 0.2797, 0.7647], ["O", 0.6243, 0.5088, 0.7967], ["Si", 0.19, 0.4724, 0.8941], ["O", 0.4734, 0.131, 0.7867], ["Si", 0.6344, 0.5546, 0.9177], ["Si", 0.0674, 0.4981, 0.3369], ["O", 0.2623, 0.7284, 0.1309], ["Si", 0.3225, 0.4783, 0.3228], ["O", 0.2454, 0.3733, 0.8321], ["Si", 0.6003, 0.966, 0.4645], ["O", 0.7685, 0.768, 0.5497], ["O", 0.3173, 0.9629, 0.7966], ["O", 0.5877, 0.8972, 0.3544], ["O", 0.7216, 0.8137, 0.7452], ["Si", 0.1506, 0.789, 0.6188], ["O", 0.9401, 0.0178, 0.5515], ["O", 0.4015, 0.7623, 0.8591], ["Si", 0.9039, 0.9308, 0.0142], ["O", 0.7934, 0.2658, 0.0438], ["O", 0.9699, 0.7777, 0.4643], ["O", 0.9345, 0.2624, 0.7986], ["O", 0.5192, 0.4603, 0.6076], ["Zn", 0.8156, 0.0671, 0.2909], ["O", 0.2901, 0.5723, 0.9179], ["O", 0.8656, 0.4492, 0.6911], ["Si", 0.3402, 0.7339, 0.2399], ["O", 0.7195, 0.0941, 0.1708], ["O", 0.1951, 0.8021, 0.9057], ["Si", 0.4534, 0.1738, 0.4311], ["O", 0.5944, 0.884, 0.5744], ["O", 0.2526, 0.2093, 0.1208], ["O", 0.8788, 0.1985, 0.3588], ["Zn", 0.0372, 0.7588, 0.9115], ["O", 0.6815, 0.4589, 0.0053], ["Zn", 0.9082, 0.413, 0.547], ["Zn", 0.1356, 0.3102, 0.1171], ["O", 0.4466, 0.1478, 0.1123], ["O", 0.0169, 0.2859, 0.2076], ["O", 0.0305, 0.9024, 0.9908]]}, "run_times": ["r²SCAN and HSE06 on the channel's crystal in our DFT code (8 atoms): 8 s on 16 vCPUs (Intel Xeon).", "melt, quench and vibrations of the glass with PET-MAD, 6 runs (119 atoms): 2,493 to 3,565 s each on 4 vCPUs (AMD EPYC).", "r²SCAN relaxation of the glass in our DFT code, 6 runs (119 atoms): 314 to 859 s each on 16 vCPUs (AMD EPYC).", "levels of the glass in our DFT code, once with HSE06 and twice with dielectric-dependent PBE0, 6 runs (119 atoms): 268 to 503 s each on 16 vCPUs (AMD EPYC, Intel Xeon).", "melt and quench of the insulator on the channel with PET-MAD, 10 runs (288 atoms): 890 to 1,532 s each on 16 vCPUs (AMD EPYC, Intel Xeon).", "r²SCAN relaxation of the stack in our DFT code, 10 runs (384 atoms): 181 to 526 s each on 16 vCPUs (AMD EPYC, Intel Xeon)."]}